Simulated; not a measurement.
{"formula": "Er(SeO3)F", "space_group": "P2_1/c", "property": "dielectric response", "method": {"name": "r²SCAN perturbation theory, at 0 K", "program": "our DFT code", "known_error": "In our tests against measurements, in r²SCAN, electronic permittivities of main-group and closed-shell compounds were typically 4% too high (65 crystals), and static ones under 20 were 4% off (85, mostly measured at room temperature); in oxides with 4f in the core, three electronic ones were within 7% and four static ones under 30 were 1 to 22% off."}, "notes": ["The indices and the reflectance, at normal incidence, hold well below the gap and above the vibrations, and the polarisability is by Clausius and Mossotti's relation. A single permittivity is a mean over directions, and the single index and the reflectance follow from the mean electronic permittivity. The principal indices are listed lowest first, and the birefringence is their spread.", "Tensors have x along a and y in the plane of a and b, and a Born tensor is that of the atom at its site's listed position, with a row for each direction of the field. An element's sites are numbered in the structure's order.", "The listed frequencies are harmonic, at Γ and transverse, with each degenerate set given once. Stability away from Γ wasn't calculated.", "The remaining notes are on the crystal's structure and ground state.", "Er is calculated as trivalent, with its 4f electrons held in the core, so their moment and levels are left out. Its PAW file is pslibrary's, regenerated with an added f projector that was set by agreement with VASP.", "The gap in r²SCAN is usually too narrow, but the 4f levels that are left out, above all Pr's and Tb's, can really lie inside a wide gap, and make the real one narrower still."], "values": {"static_permittivity": 10.4, "electronic_permittivity": 3.42, "ionic_permittivity": 6.99, "refractive_index": 1.85, "principal_refractive_indices": [1.774, 1.845, 1.923], "birefringence": 0.149, "reflectance_below_the_gap": 0.089, "electronic_polarisability_Å3_per_formula_unit": 8.37, "static_permittivity_tensor": [[11.9, 0, 0.07], [0, 11.5, 0], [0.07, 0, 7.84]], "electronic_permittivity_tensor": [[3.69, 0, -0.08], [0, 3.4, 0], [-0.08, 0, 3.16]], "born_charges_e": [{"site": "Er", "mean": 4.03, "tensor": [[4.43, 0.01, 0.07], [0.06, 3.88, -0.22], [-0.23, 0.25, 3.79]]}, {"site": "Se", "mean": 2.95, "tensor": [[3.53, 0.11, -0.4], [0.3, 2.92, 0.28], [-0.2, 0.34, 2.41]]}, {"site": "O1", "mean": -1.94, "tensor": [[-2.01, 0.16, -0.48], [0.69, -1.94, 0.74], [-0.33, 0.31, -1.88]]}, {"site": "O2", "mean": -1.8, "tensor": [[-2.1, -0.6, -0.29], [-0.68, -2.38, 0.05], [0.12, 0.46, -0.92]]}, {"site": "O3", "mean": -1.81, "tensor": [[-2.85, 0.36, 0.92], [0.2, -1.12, -0.34], [0.36, -0.3, -1.45]]}, {"site": "F", "mean": -1.44, "tensor": [[-0.99, 0.04, 0.19], [0.07, -1.36, 0.26], [0.29, 0.12, -1.96]]}], "infrared_active_frequencies_cm-1": [91, 108, 112, 115, 120, 136, 141, 151, 177, 178, 199, 207, 215, 246, 256, 276, 285, 313, 337, 340, 376, 401, 430, 445, 474, 479, 487, 642, 681, 741, 747, 818, 822], "permittivity_that_each_adds": [0.04, 0.17, 0.11, 1.24, 0.77, 0.4, 0.32, 0.04, 0.0, 0.12, 0.0, 0.0, 1.06, 0.36, 0.13, 0.15, 0.08, 0.1, 0.18, 0.06, 0.07, 0.47, 0.0, 0.17, 0.01, 0.19, 0.14, 0.22, 0.06, 0.02, 0.23, 0.07, 0.02], "other_optical_frequencies_cm-1": [62, 74, 98, 104, 109, 121, 122, 131, 150, 166, 174, 191, 206, 209, 217, 229, 242, 266, 275, 286, 325, 354, 362, 384, 405, 436, 449, 475, 481, 490, 648, 683, 749, 759, 823, 841], "highest_polar_longitudinal_frequency_cm-1": 875}, "structure": {"cell": {"a": 6.526, "b": 6.854, "c": 7.105, "beta": 98.58}, "sites": [["Er", "4e", 0.1377, 0.1413, 0.3245], ["Se", "4e", 0.3532, 0.6188, 0.2899], ["O", "4e", 0.1749, 0.0315, 0.6486], ["O", "4e", 0.1778, 0.6932, 0.7799], ["O", "4e", 0.4836, 0.1851, 0.361], ["F", "4e", 0.1636, 0.1179, 0.0252]], "relaxed_in": "r²SCAN", "starting_structure": "a calculated one from the Materials Project"}, "ground_state": {"method": "r²SCAN", "program": "our DFT code", "energy_above_hull_meV_per_atom": 0, "magnetic_order_without_4f_moments": "none"}, "notes_on_the_results": {"notes": ["Of the 6.99 that the ions add to the mean permittivity, 1.24 comes from the vibration at 115 cm⁻¹ (kinetic energy 44% O, 37% F and 16% Er), 1.06 from that at 215 cm⁻¹ (41% Er, 32% Se and 27% O) and 0.77 from that at 120 cm⁻¹ (37% Se, 35% Er, 16% O and 12% F). The lowest vibration that adds 0.1 or more is at 108 cm⁻¹ (54% Er, 28% Se and 13% O), and adds 0.17. The polar vibrations' mean frequency, weighted by what each adds and taken over inverse squares, is 165 cm⁻¹.", "The lowest optical vibration's kinetic energy is 56% Er, 30% Se and 12% O, and the highest one's 88% O and 12% Se.", "The structure's symmetry forbids piezoelectricity."]}, "run_times": {"this_property": ["Our DFT code, r²SCAN DFPT Γ-point phonons, permittivity and Born charges with their ground state (24 atoms, 36 k-points): 9.9 min on 16 vCPUs (AMD EPYC)."]}}